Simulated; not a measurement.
{"formula": "NbVNi", "space_group": "Amm2", "property": "Bader charges", "method": {"name": "r²SCAN, with Bader's analysis of the density", "program": "our DFT code", "known_error": "In our tests on over 100 crystals, our DFT code's and VASP's mean charges of an element differed by 0.01 e in the median, and by about 0.3 e at most, in perchlorates, where our DFT code's match a calculation with all the electrons."}, "notes": ["Sites are numbered by element in the order of the structure's list, and are given only where an element's atoms differ by 0.05 e or more.", "A Bader charge is not an oxidation state: in a salt it's usually smaller, and in an alloy it also counts how the atoms share the space.", "Our own script averages the atoms' charges, and gives any maximum of the density on a bond between two like atoms of a non-metal or metalloid to those atoms.", "Electrons between the atoms, as in an electride, count as an atom's unless the density has a maximum there."], "caution": "The crystal's structure or ground state is in some doubt; see the notes after the results.", "structure": {"cell": {"a": 8.052, "b": 4.884, "c": 8.445}, "sites": [["Nb", "4c", 0.1957, 0, 0], ["Nb", "4c", 0.3162, 0, 0.3342], ["V", "2a", 0, 0, 0.4874], ["V", "2b", 0.5, 0, 0.814], ["V", "4d", 0, 0.2464, 0.2457], ["Ni", "4c", 0.2554, 0, 0.6589], ["Ni", "4e", 0.5, 0.2451, 0.0632]], "relaxed_in": "r²SCAN", "starting_structure": "a calculated one from the Materials Project"}, "values": {"mean_charges_e": {"Nb": 0.66, "V": 0.28, "Ni": -0.95}, "charges_of_unlike_sites_e": {"V1": 0.12, "V2": 0.69, "V3": 0.16, "Ni1": -1.08, "Ni2": -0.81}, "mean_basin_volumes_Å3": {"Nb": 15.6, "V": 11.9, "Ni": 14.0}}, "ground_state": {"method": "r²SCAN", "program": "our DFT code", "energy_above_hull_meV_per_atom": 13, "magnetic_order": "none"}, "notes_on_the_results": {"notes": ["The remaining notes are on the crystal's structure and ground state.", "The crystal lies 13 meV per atom above another structure of this formula, one from our own calculations in space group Ama2."]}, "run_times": {"this_property": ["Our DFT code, r²SCAN single point with Bader charges (12 atoms, 600 k-points): 35 s on 16 vCPUs (AMD EPYC)."]}}